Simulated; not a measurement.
{"film": "amorphous In–Ga–Zn oxide (In:Ga:Zn = 2:1:2)", "defect": "one H in an oxygen vacancy", "method": "Plane-wave PAW DFT in VASP 6.6.1, with the potentials In_d, Ga_d_GW, Zn, O and H, at 450 eV, in a periodic amorphous cell of about 72 metal atoms, made self-consistent at the one k-point (¼, ¼, ¼). Each run begins with a rough one in PBEsol, which in a charged cell gives a BRMIX warning, as it starts from neutral atoms. Every run is a single point at a structure that r²SCAN relaxed in our DFT code, in a cell that a learned potential had quenched. A defect's structure is a minimum from a search about one site. It needn't be the lowest there, nor its charge the stable one. The cell has one defect for about 100 O, and a uniform background cancels any charge. Its O are matched to the perfect film's by the least movement, which also names any vacant site, and a distance from the defect is from the nearest of that site and its H. r²SCAN and LAK are meta-GGAs, and HSE06 is a screened hybrid. A quadrupole coupling, as NMR sees it, is C_Q = eQV_zz/h, where V_zz is the largest principal value in size of the electric field gradient at the nucleus, with the atoms at rest and no spin. η is that tensor's asymmetry, from 0 to 1, and near 1 the sign of C_Q means little. Q is 2.85783 for ²H, −25.58 for ¹⁷O, 772 for ¹¹⁵In, 107 for ⁷¹Ga and 122 for ⁶⁷Zn, in mb (Pyykkö, Mol. Phys. 116, 1328, 2018), the last good to 8%. The cores are frozen, so their polarisation is left out. The atoms described are any H, any hydroxyl's O, the nearest metal to any H on metal and, where electrons are trapped, the nearby metal or pair of metals whose spheres gain most s electrons in r²SCAN. Beside an H, those must also match the metals that hold the electrons in our DFT code. If that leaves no O or no metal, the most changed one is added, which is that within 4 Å whose 1s level the defect moves most, up or down. In, Ga and Zn count as bonded to O within 2.65, 2.35 and 2.5 Å, and to H within 2.45, 2.2 and 2.25, and H to O within 1.3.", "film's_making": "The film is modelled by 7 cubic, periodic and stoichiometric cells of 161 atoms, with no surface and no hydrogen of their own. A learned potential cooled each from a melt, at 10 K/ps from 1,900 to 700 K, at no pressure. 1 more of this film's cells was dropped for beginning to crystallise. r²SCAN relaxed the cells to zero pressure, though a cube keeps a shear stress of about 1 GPa, and aged them: it put a vacancy (neutral, and +2) or a proton at each O, or a hydride beside each metal atom, relaxed, undid that and relaxed again, and kept any form that was over 0.04 eV lower with no O–O or metal–metal bond. A wider search can still find lower ones. A sputtered or ALD film isn't made so, and its structure may differ.", "known_errors": "Against PySCF's r²SCAN with all electrons in 11 small molecules, the gradients at In, Ga and Zn were on average 10 to 12% too small with the usual potentials, and 2 to 4% with semicore ones, which free the next s and p shells. With either they were about 4% too small at O, and 3% too large at H. In four cells of amorphous InGaZnO₄, semicore potentials raised In's by 10%, Ga's by 9% and Zn's by 4%. No value here is corrected for that. In five defects' cells with the usual potentials, a cutoff of 600 eV or four k-points moved an element's in r²SCAN by under 1% on average. No larger cell was tried, and no second code has repeated a film.", "lab_check": "Against seven measured couplings of Zn, Ga and O in crystalline oxides and hydroxides, r²SCAN's median miss was 20%, which misses our bar of 15%, LAK's 20% and HSE06's 18%. r²SCAN's were 20 to 26% too small at three Ga, 43% at the one Zn, and up to 17% too large at three O. With semicore potentials, which we tried afterwards, its median miss was 18%. We found none at In or H, or in a film.", "series": "Quadrupole couplings: single H atoms in oxygen vacancies in amorphous In–Ga–Zn oxide (In:Ga:Zn = 2:1:2)", "cell": {"name": "cell 5, site 159", "atoms_with_no_defect": "In28 Ga14 Zn28 O91", "side_Å": 12.76, "film's_density_g/cm³": 6.03}, "charge": "+1", "hydrogen_is": "H on metal", "metals_about_the_vacant_site_in_the_perfect_film": "GaZn3", "atoms_within_4_Å_of_the_defect_or_described_below,_by_their_numbers_in_this_cell,_xyz_in_Å": "the vacant site: 0.08 -0.91 -0.55; H 160: 0.00 0.00 0.00; Zn 64: 0.28 -0.31 1.60; Zn 49: -1.27 0.51 -0.95; Ga 29: -0.97 -2.63 -1.69; O 75: -1.76 -0.98 -2.21; O 95: 2.23 -0.58 1.27; Zn 55: 2.76 -1.08 -0.54; O 96: -0.33 2.06 -1.83; O 120: -2.30 -1.27 0.96; O 89: 0.44 -3.69 -0.72; O 100: 1.16 -0.22 -3.21; O 150: -1.84 1.67 1.81; O 110: -0.05 -2.17 2.32; Zn 62: 0.79 -3.56 1.20; O 117: -0.10 -2.60 -3.33; O 144: 2.99 0.93 -0.91; O 99: -3.12 1.05 -0.72; In 17: 1.71 1.64 -2.47; O 158: 0.41 0.41 3.44; O 94: 2.92 -2.45 -1.89; In 8: 3.11 1.37 1.16; In 24: -0.65 -0.58 -4.12; O 116: 1.69 2.84 1.67; Zn 56: 1.96 -2.06 -3.55; O 146: -2.51 -3.50 -1.25; In 3: -3.53 0.44 1.28; Ga 36: -1.88 -1.96 2.73", "nuclei": [{"nucleus": "²H of atom 160", "is": "an H on metal", "neighbours_(and_how_many_O_each_metal_has)": "Zn at 1.65 Å (3 O), Zn at 1.67 Å (3 O); nearest O at 2.63 and 2.78 Å", "C_Q_MHz": {"r²SCAN": 0.078, "LAK": 0.08, "HSE06": 0.081}, "η": {"r²SCAN": 0.23, "LAK": 0.23, "HSE06": 0.23}}, {"nucleus": "¹⁷O of atom 89", "is": "the most changed O within 4 Å", "neighbours_(and_how_many_O_each_metal_has)": "Zn at 1.95 Å (4 O), Ga at 2.02 Å (4 O), In at 2.18 Å (5 O), Zn at 2.23 Å (4 O)", "from_the_defect_Å": 2.81, "in_the_perfect_film": "Zn at 1.91 Å (4 O), Zn at 2.03 Å (4 O), In at 2.09 Å (5 O), Ga at 2.33 Å (5 O)", "moved_from_there_Å": 0.28, "in_the_perfect_film_in_r²SCAN": {"C_Q_MHz": 1.88, "η": 0.69}, "C_Q_MHz": {"r²SCAN": 3.86, "LAK": 3.75, "HSE06": 3.97}, "η": {"r²SCAN": 0.67, "LAK": 0.7, "HSE06": 0.66}}, {"nucleus": "⁶⁷Zn of atom 64", "is": "the nearest metal to an H on metal", "neighbours": "O at 1.98, 2.00 and 2.02 Å; H at 1.65 Å; nearest metal Ga at 2.94 Å", "from_the_defect_Å": 1.65, "in_the_perfect_film": "O at 2.01, 2.02, 2.03, 2.05 and 2.40 Å; nearest metal Ga at 2.79 Å", "moved_from_there_Å": 0.38, "in_the_perfect_film_in_r²SCAN": {"C_Q_MHz": 16.9, "η": 0.83}, "C_Q_MHz": {"r²SCAN": -18.1, "LAK": -18.6, "HSE06": -19.1}, "η": {"r²SCAN": 0.17, "LAK": 0.17, "HSE06": 0.17}}], "other_atoms_within_4_Å": {"columns": "the atom (and its neighbours), its distance from the defect in Å, C_Q in MHz in the perfect film in r²SCAN, the same here in r²SCAN, LAK and HSE06, and η here in r²SCAN", "rows": ["Zn 49 (3 O and 1 H, was 4 O) 1.67 24.9 -16.1 -16.5 -16.6 0.88", "Ga 29 (4 O, was 5 O) 2.32 15.4 35.1 35.1 36.2 0.56", "O 75 (InGaZn2) 2.48 2.39 3.21 3.15 3.22 0.78", "O 95 (InZn3) 2.63 2.02 1.73 1.72 1.82 0.51", "Zn 55 (4 O) 2.69 -20.4 -29.3 -29.6 -30.9 0.69", "O 96 (InZn3) 2.78 2.92 -2.90 -2.73 -3.09 0.99", "O 120 (In2Ga, was In2GaZn) 2.80 2.45 2.38 2.20 2.49 0.31", "O 100 (In2Zn2) 2.96 3.17 3.75 3.52 3.90 0.61", "O 150 (In3) 3.07 2.32 2.70 2.45 2.87 0.25", "O 110 (GaZn3) 3.14 3.14 -2.95 -2.82 -3.08 0.98", "Zn 62 (4 O) 3.26 -18.3 -14.1 -14.4 -14.8 0.41", "O 117 (InGaZn2) 3.26 -2.57 -2.69 -2.63 -2.77 0.81", "O 144 (In3Zn) 3.26 -2.58 -2.04 -1.85 -2.24 0.82", "O 99 (In2Zn2) 3.37 -1.57 -1.19 -1.13 -1.24 0.84", "In 17 (5 O) 3.42 126 159 157 169 0.37", "O 158 (In2Zn2, was InZn2) 3.49 -2.19 1.96 1.96 1.94 0.71", "O 94 (Zn4) 3.50 -1.98 -2.06 -2.09 -2.04 0.40", "In 8 (5 O) 3.60 -206 -232 -231 -245 0.73", "In 24 (6 O) 3.66 197 196 193 206 0.85", "O 116 (In2Ga) 3.70 5.57 5.39 4.96 5.67 0.63", "Zn 56 (5 O) 3.73 -6.1 7.1 7.2 7.2 0.54", "O 146 (InGaZn) 3.73 5.83 5.49 5.18 5.69 0.50", "In 3 (7 O) 3.79 -96 -86 -85 -92 0.54", "Ga 36 (5 O) 3.85 -9.7 -13.6 -13.8 -14.2 0.56"]}, "run_times": ["r²SCAN ground state, with core levels and field gradients, in VASP, 2 runs (161 atoms): 564 to 856 s each on 16 vCPUs (AMD EPYC, Intel Xeon).", "LAK ground state, with core levels and field gradients, in VASP (161 atoms): 747 s on 16 vCPUs (AMD EPYC).", "HSE06 ground state, with core levels and field gradients, in VASP (161 atoms): 2,524 s on 16 vCPUs (Intel Xeon)."]}